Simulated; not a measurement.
{"formula": "Mg4IrPt3", "space_group": "P4/mmm", "property": "relaxed structure and formation energy", "method": {"name": "r²SCAN", "program": "our DFT code", "known_error": "On alloys and other crystals with few anions or none in our tests, it missed measured formation enthalpies by 0.05 eV per atom and volumes by 1.5% on average. Its competing phases and elements may have used any of our builds. Put on one zero, their energies agreed within 0.13 meV per atom in nine of ten, but about one magnetic run in fifty ended in another state."}, "notes": ["A learned potential took the relaxation's first steps, and DFT finished it. No distortion of lower symmetry was looked for, except any that an order of spins or orbitals brings, so the crystal may be unstable against one.", "The values with spin–orbit coupling rest on a further run, with no atom moved. All the others leave it out. In our tests on six compounds, our DFT code and VASP differed by 0.01 eV per atom on average in the coupling's effect on the formation energy.", "The hull is built from a list of measured and predicted phases of these elements, in the same method. Most of those were relaxed by a learned potential and then loosely by DFT, which in a few left the potential's cell as it was.", "In our tests the cohesive energies of 22 transition metals missed by 0.4 eV per atom on average, and a compound carries its elements' errors in proportion.", "The states at the Fermi level are averaged over about 0.1 eV.", "A label such as Pt1 counts that element's sites, in the structure's order.", "The formation energy is relative to hcp Mg, fcc Ir and fcc Pt.", "Our list of phases has no other structure of this formula, so none was compared."], "structure": {"cell": {"a": 4.401, "c": 6.256}, "sites": [["Mg", "4i", 0, 0.5, 0.2462], ["Ir", "1a", 0, 0, 0], ["Pt", "1b", 0, 0, 0.5], ["Pt", "1c", 0.5, 0.5, 0], ["Pt", "1d", 0.5, 0.5, 0.5]], "relaxed_in": "r²SCAN", "before_relaxation": {"source": "a guess, made by putting other elements into another crystal's structure, and relaxing or resizing it with learned potentials", "space_group": "P4/mmm", "cell": {"a": 4.404, "c": 6.253}, "sites": [["Mg", "4i", 0, 0.5, 0.2463], ["Ir", "1a", 0, 0, 0], ["Pt", "1b", 0, 0, 0.5], ["Pt", "1c", 0.5, 0.5, 0], ["Pt", "1d", 0.5, 0.5, 0.5]]}}, "values": {"formation_energy_eV_per_atom": -0.77, "energy_above_hull_meV_per_atom": 14, "cohesive_energy_eV_per_atom": 4.65, "band_gap_eV": 0.0, "states_at_fermi_level_per_eV_per_atom": 0.2, "unenhanced_sommerfeld_coefficient_mJ_per_K2_per_mol_of_atoms": 0.47, "density_g_per_cm3": 11.99, "volume_Å3_per_atom": 15.14, "magnetic_order": "none", "formation_energy_with_spin_orbit_eV_per_atom": -0.736, "band_gap_with_spin_orbit_eV": 0.0, "states_at_fermi_level_with_spin_orbit_per_eV_per_atom": 0.18, "dimensions_of_bonding": 3, "is_polar": false, "nearest_neighbours_Å": {"Mg–Ir": 2.69, "Mg–Pt": 2.69}, "neighbours": {"Mg": "2 Ir at 2.69 Å, 6 Pt (2 at 2.69 and 4 at 2.71 Å) and 6 Mg (1 at 3.08, 4 at 3.11 and 1 at 3.18 Å)", "Ir": "8 Mg at 2.69 Å and 6 Pt (4 at 3.11 and 2 at 3.13 Å)", "Pt1": "8 Mg at 2.71 Å, 4 Pt at 3.11 Å and 2 Ir at 3.13 Å", "Pt2": "8 Mg at 2.69 Å, 4 Ir at 3.11 Å and 2 Pt at 3.13 Å", "Pt3": "8 Mg at 2.71 Å and 6 Pt (4 at 3.11 and 2 at 3.13 Å)"}, "lowest_mixture_of_other_formulas": [{"formula": "MgPt", "space_group": "P4/mmm", "share_of_atoms": 0.75, "formation_energy_eV_per_atom": -0.912, "structure_is_by_analogy": true}, {"formula": "MgIr", "space_group": "Cmce", "share_of_atoms": 0.25, "formation_energy_eV_per_atom": -0.401, "structure_is_from": "the Materials Project"}], "energy_above_that_mixture_meV_per_atom": 14}, "notes_on_the_results": {"notes": ["The relaxed crystal is itself among the listed phases, one built by analogy with a form of Li₃Mg₄Ir.", "No lower state came from starting with parallel spins."]}, "run_times": {"relaxation_and_ground_state": ["The learned potential PET-MAD, first guess at the structure, which DFT may not use (8 atoms): 6 s on 4 vCPUs (Intel Xeon).", "Our DFT code, r²SCAN single point, 5 runs (8 atoms): from 9 s (256 k-points, light settings) to 13 s (720 k-points) on 4 vCPUs (AMD EPYC), summing to 55 s.", "Our DFT code, r²SCAN relaxation (8 atoms, 294 k-points, 5 steps): 16 s on 4 vCPUs (AMD EPYC).", "Our DFT code, r²SCAN relaxation (8 atoms, 720 k-points, 4 steps): 8 s on 16 vCPUs (AMD EPYC).", "Our DFT code, r²SCAN single point with band energies (8 atoms, 392 k-points, bands at 186 k-points): 12 s on 4 vCPUs (AMD EPYC).", "Our DFT code, r²SCAN single point with density of states (8 atoms, 245 k-points, 1,960-point k-mesh for the density of states): 11 s on 4 vCPUs (AMD EPYC).", "Our DFT code, r²SCAN+SOC single point with density of states (8 atoms, 245 k-points, 1,960-point k-mesh for the density of states): 17 s on 16 vCPUs (AMD EPYC).", "Together these used 13 vCPU-minutes."]}}